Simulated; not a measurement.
{"step": "MoI4* → MoI3* + I*", "covered_by": "H*, 9 in the cell, or 7.3 a nm²", "face": "tetragonal MoSi₂(112)", "about": "Part of a network of reactions for the thermal atomic layer deposition of MoSi2 on itself. The slab was cut from the crystal at rev-vdW-DF2's lattice (a = 3.215, c = 7.867 Å), and is 8.3 Å thick, with its lowest 57% of atoms held and Si outermost. In rev-vdW-DF2 it had the lowest surface energy of 19 endings of 9 low-index faces that aren't polar, each in its smallest cell, at chemical potentials midway between those of the film's equilibria with its two neighbouring solids. In rev-vdW-DF2's tests of this slab with Cl, CO and an adatom, a finer k-mesh than the energies' moved an energy of adsorption by up to 0.02 eV (1.8%), a wider cell (where the site was the same) by 0.03 eV (2.3%), and more held layers by 0.09 eV (7.4%), where the percentages are of those energies' mean size. Its outer atoms shift off their symmetric places, in patterns that lie within 0.02 eV a cell of one another. The film is taken to be this form of the crystal, though it may grow in another, or be amorphous.", "method": "Plane-wave PAW DFT in our DFT code. rev-vdW-DF2 made the structures and vibrations, from starts that learned potentials proposed, and r²SCAN+rVV10, optB88-vdW and RPBE are single points on those structures. optB88-vdW is close kin to rev-vdW-DF2, so their agreement shows little. RPBE has no dispersion, so it binds large fragments too weakly, to the slab and to each other. A star marks what is adsorbed. Energies are electronic, with no zero-point energy unless they say so. PET-MAD ran with D3 dispersion. The slab is Mo24Si60, with its lowest 48 atoms held, in a cell of 1.24 nm² by 25 Å, with a dipole correction. Its k-mesh is 2×2 shifted for structures and 3×3 for energies, which are extrapolated from a Gaussian smearing of 0.2 eV. Each energy had a search for lower electronic states. rev-vdW-DF2's also tested for a magnet, and the other methods have spin only where it found one. In a bond or a structure the slab's atoms are marked (s) and the layer's (l), and z is from the slab's highest atom under the layer alone. Atoms count as bonded within 1.22 times the sum of their covalent radii plus 0.1 Å, and hollows of different stacking aren't told apart. Wavenumbers are with the slab held still, so by the reduced mass the stretch of a bond to one of its atoms is too low, by up to about half where that atom is much the lighter. The layer is held still too, so the stretch of a heavy atom's bond to one of its light atoms can be several times too low. The layer's copies are spectators, and whatever the equation names is added to them. Every structure has that same count, which stay whole on the slab but are arranged anew, and its energy is taken against the layer alone, as its own search arranged it, which needn't be the lowest way. What is added can squeeze the spectators into the rest of a small cell, which can cost more than on a wide face at this coverage. Only a metal atom that is added, bare or in a complex, may bond to spectators, and not if one of its ligands is their like. Any other bond to one counts as another species, and so as another step. Whether such a layer would form, or last at a process's temperature, isn't tested here. Each reactant and product is at its lowest found, in a cell of its own with the whole layer. But MoI4* was sought by landing the free molecule, so a lower form may lie behind a barrier. A path may pass through such a form, and the values still count from the given one.", "the_layer_alone_in_rev-vdW-DF2": {"copies_by_their_bonds": {"H to 1 Si": 6, "H to 1 Mo and 1 Si": 3}}, "search": "The learned potential PET-MAD began 18 scans and 40 guesses with the bonds half made, tried tops in 112 further arrangements of the spectators, and refined the lowest. DFT tried 2 of its lowest paths, and a lower one may exist. Moves between sites, of the spectators too, are taken to be faster than the step.", "known_errors": ["Against 15 barriers of small molecules on Ru, Rh, Ir and NiAl, derived from measurements (three are those of functionals that match molecular beams, one of them RPBE), the mean absolute error was 0.41 eV (46% of the mean size) in rev-vdW-DF2, 0.50 (55%) in r²SCAN+rVV10, 0.35 (39%) in optB88-vdW and 0.16 (18%) in RPBE. On average rev-vdW-DF2 put the 7 from the gas 0.56 eV (77%) too low, the 5 splittings on the surface 0.29 eV (31%) too low and the 3 recombinations 0.28 eV (22%) too high. In rev-vdW-DF2, 29 differences between them of over 0.2 eV (0.87 on average) were 58% off, and 86% had the right sign. So rev-vdW-DF2 missed our pass mark (0.2 eV and 25%, with differences under 50% off and 85% right in sign). RPBE met it. Trends between faces are barely tested. No measured case had a halogen, a precursor or a large ligand, or was on Mo or a silicide.", "In all 26 whole reactions that were checked against tabulated enthalpies (of metal halides, carbonyls and RuO₄), all four methods put the way from the gaseous precursor to the film too far uphill, by a mean 1.6 to 1.9 eV a molecule (47% to 57% of the mean size). Their spread doesn't show this error, and how it's shared among the steps is unknown.", "That check is of clean faces. Among spectators only two values were checked, water's binding among O on Ru and CO's barrier to burning among O on Rh (with 0.44 of a layer, against the measured 0.5), and the mean absolute error was 0.18 eV (20% of the mean size) in rev-vdW-DF2, 0.33 (37%) in r²SCAN+rVV10, 0.18 (21%) in optB88-vdW and 0.27 (30%) in RPBE. These are too few for a pass.", "A lower arrangement may exist. A fragment that is no step's reactant has seldom had such a start.", "Of 161 random states and tops on covered faces, a search twice as long from another seed found one lower by over 0.1 eV for 29 (18%), by 1.12 eV at most, and only a higher one for 25. It found one for 1 of the 2 that had none.", "In 14 random cases with no spin in the narrower cells, VASP's r²SCAN+rVV10 gave the saddles' heights over their two ends within 0.008 eV of this program's on average (1.0% of their mean size), and 0.04 eV at worst."], "outcome": "The top is a saddle that was converged on DFT's forces, with a negative curvature along its mode. DFT relaxations from its two sides gave the structures before and after it. Those could stop at 0.05 eV/Å, so either may be a shelf and no true minimum.", "top_above_the_reactants_eV": {"covered": {"rev-vdW-DF2": 0.15, "r²SCAN+rVV10": 0.25, "optB88-vdW": 0.08, "RPBE": 0.17, "range": "0.17 eV, 105% of their mean size (0.17 eV without RPBE)"}}, "top_above_the_free_molecule_eV": {"covered": {"rev-vdW-DF2": -2.0, "r²SCAN+rVV10": -1.79, "optB88-vdW": -1.88, "RPBE": 0.21, "range": "2.21 eV, 150% of their mean size (0.21 eV without RPBE)", "signs": "differ, but only by RPBE's"}}, "entrance": "PET-MAD pressed the molecule through the layer onto the slab and lifted it off in several ways, and DFT relaxed only the highest point of the lowest one or two, with the height of its centre held and springs that keep its bonds from stretching far, which can raise it. A point whose layer then moved by over 0.8 Å is passed over, so the easiest way in may be lower. It lay 4.4 Å from the slab, and at -0.38 eV against the free molecule in rev-vdW-DF2. So no clear barrier over the gas was seen, but the potential may hide one further in. The layer moved by up to 0.3 Å in that relaxation, so a point further in may lie higher.", "rates": {"about": "By transition-state theory, at kT/h over the highest in free energy of the top and the two sides, with no tunnelling, diffusion or count of equivalent paths. Where two fragments meet, a constant is per site, and is to be multiplied by both coverages. The adsorbate's atoms vibrate harmonically on a rigid slab, with imaginary modes and those under 50 cm⁻¹ raised to that, which understates the entropy of what is loosely bound. They leave out the layer's own vibrations and the entropy of its arrangements. The products apart have no energy here, so no rise to them is counted.", "°C": [200, 300, 400], "forward": {"rev-vdW-DF2_zero_point_change_to_the_top_eV": -0.01, "rev-vdW-DF2_prefactor_over_the_top_at_300_°C_per_s": "2.8e+12", "log10_rate_constant_per_s": {"rev-vdW-DF2": [10.9, 11.2, 11.4], "r²SCAN+rVV10": [9.8, 10.3, 10.6], "optB88-vdW": [11.7, 11.8, 11.9], "RPBE": [10.7, 11.0, 11.2], "range": [1.9, 1.5, 1.3], "range_without_RPBE": [1.9, 1.5, 1.3]}}, "from_the_gas": {"about": "Of an ideal gas that is trapped at every collision, and then either leaves or takes this step, on 15 sites a nm². It assumes a free way to where the path begins, which may be a ready hole in the layer, so the real chance may be orders of magnitude lower.", "collisions_per_site_and_s_at_10_Pa": [3300.0, 3000.0, 2800.0], "log10_chance_per_collision_if_the_way_in_is_free": {"rev-vdW-DF2": [0.0, 0.0, 0.0], "r²SCAN+rVV10": [0.0, 0.0, 0.0], "optB88-vdW": [0.0, 0.0, 0.0], "RPBE": [-9.3, -8.7, -8.2], "range": [9.3, 8.7, 8.2], "range_without_RPBE": [0.0, 0.0, 0.0]}}}, "in_rev-vdW-DF2": {"apart": {"MoI4*": "Mo to 1 Mo and 2 Si; I to 1 Si (×3)"}, "along_the_path": {"before": {"eV_against_the_top_on_the_structures_mesh": -0.13, "parting_Mo1–I4_Å": 2.93, "bonded": "Mo to 1 Mo and 2 Si; I to 1 Si (×3)"}, "top": {"eV_against_the_top_on_the_structures_mesh": 0.0, "parting_Mo1–I4_Å": 3.64, "bonded": "Mo to 1 Mo and 2 Si; I to 1 Si (×3)"}, "after": {"eV_against_the_top_on_the_structures_mesh": -0.89, "parting_Mo1–I4_Å": 5.07, "bonded": "Mo to 1 Mo and 4 Si; I to 1 Si (×3)"}}, "at_the_top": {"bonds_to_the_slab_Å": {"Mo1–Si(s)": [2.36, 2.45], "Mo1–Mo(s)": [3.27], "I2–Si(s)": [2.67], "I4–Si(s)": [2.55], "I5–Si(s)": [3.06]}, "own_bonds_Å": {"Mo1–I2": 2.88, "Mo1–I3": 2.65, "Mo1–I5": 2.78}, "bader_charge_e": -0.87, "bader_charges_e": {"Mo1": 0.56, "I2": -0.35, "I3": -0.33, "I4": -0.41, "I5": -0.34}, "work_function_eV": {"the_layer_alone": 4.85, "with_it": 4.92}, "wavenumbers_cm-1": "40i 20 35 43 46 60 67 77 83 92 112 127 168 203 218", "to_the_nearest_spectators_Å": ["I4–H(l) 3.06", "I4–H(l) 3.26", "I5–H(l) 3.32"], "structure_Å": "Mo1 0.00 0.00 1.55; I2 -1.34 -2.37 2.47; I3 1.66 1.67 2.78; I4 2.91 -1.98 2.46; I5 -2.37 1.23 2.33; Mo(s) -1.55 -0.05 -1.33; Si(s) 0.81 -1.03 -0.52; Si(s) 0.08 1.70 -0.09; Si(s) -2.29 -1.96 0.01; Si(s) 3.38 -1.83 -0.04; Si(s) -2.45 2.18 -0.58; H(l) 4.61 -0.37 0.49; H(l) 0.97 -3.49 0.32; H(l) -2.92 4.40 1.52"}}, "notes": ["On the clean face's lowest proposed path DFT found no saddle, as it only falls towards the products, so there is no top to compare."], "doubts": ["Some of these results are doubtful; see the notes after them."], "notes_on_the_results": {"doubts": ["MoI4*, with the layer, moves an atom of the slab by about 0.92 Å, so it doesn't simply lie on the face as that was cut.", "On PET-MAD 6 of 56 starts of MoI4* broke up, so it may split where it reaches the slab, as most of those starts put it in a ready hole in the layer. Its state is only the lowest that stayed whole.", "In rev-vdW-DF2 2 of 5 starts of MoI4* on the clean face didn't stay as they were. The lowest of those became MoI2* + 2 I*, 1.99 eV below the given state, which may be short-lived.", "On PET-MAD 25 of 112 starts of MoI4* on the clean face broke up, so it may split as it lands. Its state is only the lowest that stayed whole.", "The top, with the layer, moves an atom of the slab by about 0.9 Å, so it doesn't simply lie on the face as that was cut."]}, "run_times": ["a search for a fragment's layers with the learned potential PET-MAD (113 atoms): 2,880 s on 16 vCPUs (AMD EPYC).", "anneals by molecular dynamics, and relaxations with a learned potential, and not DFT (93 atoms): 134 s on one shared H100.", "relaxations with a learned potential, and not DFT (93 atoms): 2 s on one shared H100.", "rev-vdW-DF2 relaxation of a slab in our DFT code, 5 runs (93 atoms): 46 to 75 s each on 16 vCPUs (AMD EPYC).", "rev-vdW-DF2 single point on a slab in our DFT code, with a search for lower electronic states, 4 runs (93 to 98 atoms): 22 to 656 s each on 16 vCPUs (AMD EPYC, Intel Xeon).", "a search for a fragment's poses with the learned potential PET-MAD (89 atoms): 1,385 s on 16 vCPUs (AMD EPYC).", "a search for a step's saddles with the learned potential PET-MAD, 2 runs (89 to 98 atoms): 1,209 to 1,933 s each on 16 vCPUs (AMD EPYC, Intel Xeon).", "a search for a fragment's poses among spectators with the learned potential PET-MAD (98 atoms): 730 s on 16 vCPUs (Intel Xeon).", "rev-vdW-DF2 search for a saddle and its ends in our DFT code, with the learned potential PET-MAD choosing the steps (98 atoms): 1,057 s on 16 vCPUs (AMD EPYC).", "r²SCAN+rVV10 single point on a slab in our DFT code, with a search for lower electronic states, 2 runs (93 to 98 atoms): 157 to 325 s each on 16 vCPUs (AMD EPYC, Intel Xeon).", "optB88-vdW single point on a slab in our DFT code, with a search for lower electronic states, 2 runs (93 to 98 atoms): 42 to 87 s each on 16 vCPUs (AMD EPYC, Intel Xeon).", "RPBE single point on a slab in our DFT code, with a search for lower electronic states, 2 runs (93 to 98 atoms): 32 to 78 s each on 16 vCPUs (AMD EPYC, Intel Xeon).", "rev-vdW-DF2 force constants of an adsorbate by finite differences in our DFT code (98 atoms): 573 s on 16 vCPUs (Intel Xeon)."]}